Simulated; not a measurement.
{"formula": "La12Co5Al", "space_group": "C2/m", "property": "magnetic ground state among collinear orders", "method": {"name": "r²SCAN", "program": "dft", "known_error": "On metals of V to Ni other than oxides and halides in our tests, it told rightly whether a magnet has a net moment or is an antiferromagnet in 82 of 96, made strong magnets' net moments 14% too large on average, and gave moments to 13 of 22 that have no magnetic order. Its competing phases and elements may have used any of our builds. Put on one zero, their energies agreed within 0.13 meV per atom in nine of ten, but about one magnetic run in fifty ended in another state."}, "notes": ["The moments are spins alone, and a site's is that within a sphere whose radius is about 0.4 of its atom's shortest bond.", "A label such as La4 counts that element's sites, in the structure's order.", "r²SCAN puts the magnetic metals Cr, Fe and Co too low in energy beside many of their compounds, so one that has been made can seem unstable, most of all where that element is among its competing phases.", "Plain r²SCAN's moments in the antiferromagnetic metals that we tested were about right where the measured ones are large, but 1 to 2 μB too high where those are about 2 μB or less. Plain r²SCAN also gives moments, small or large, to many metals that have no magnetic order."], "caution": "Some of these results are doubtful; see the notes after them.", "values": {"magnetic_order": "antiferromagnetic", "kind_of_order_is_decided_in_this_method": true, "net_moment_μB_per_formula_unit": 0.0, "site_moments_μB": {"La4": [0.06, -0.06], "La3": [0.04, -0.04], "Co1": [1.53, -1.53], "Co2": [0.57, -0.57], "Co3": [0.21, -0.21]}, "list_of_orders": [{"order": "spins opposed in none of the Co–Co pairs at 2.94 Å, none at 3.73 Å, all at 4.20 Å and none at 7.20 Å (0.6 to 1.5 μB on Co)", "energy_meV_per_magnetic_atom": 0}, {"order": "the ground state's order (spins opposed in all of the Co–Co pairs at 2.94 Å, none at 3.73 Å, all at 4.20 Å and half at 7.20 Å)", "energy_meV_per_magnetic_atom": 5.5}, {"order": "spins opposed in none of the Co–Co pairs at 3.73 Å and all at 7.20 Å (0.7 to 1.5 μB on only 3/5 of the Co)", "energy_meV_per_magnetic_atom": 7.1}, {"order": "spins opposed in none of the Co–Co pairs at 2.94 Å, all at 3.73 Å, half at 4.20 Å and half at 7.20 Å", "energy_meV_per_magnetic_atom": 31}]}, "structure": {"cell": {"a": 13.93, "b": 9.996, "c": 9.597, "beta": 131.42}, "sites": [["La", "4i", 0.3111, 0, 0.6234], ["La", "4i", 0.3535, 0, 0.0299], ["La", "8j", 0.0031, 0.1738, 0.6987], ["La", "8j", 0.213, 0.1891, 0.207], ["Co", "2a", 0, 0, 0], ["Co", "4g", 0, 0.307, 0], ["Co", "4i", 0.1417, 0, 0.6328], ["Al", "2d", 0, 0.5, 0.5]], "relaxed_in": "r²SCAN", "starting_structure": "a calculated one from the Alexandria database"}, "ground_state": {"method": "r²SCAN", "program": "dft", "energy_above_hull_meV_per_atom": 45}, "notes_on_the_results": {"notes": ["By their coarse meshes of k-points, the list's energies can be several meV off.", "The crystal's relaxation began in space group Immm with 18 atoms in the primitive cell, and didn't keep that symmetry.", "Spins are parallel out to 7.23 Å, and opposed in all of the Co2–Co2 pairs at 7.31 Å and in all of the Co1–Co2 pairs at 7.48 Å. That leaves out the Co atoms with smaller moments. The spins form alternating (001) layers, 7.2 Å apart.", "This is the lowest state found from 23 collinear starts. The list's distances and energies, per magnetic atom, are from rougher runs with fewer k-points, on the structure relaxed from parallel spins. With the two compared states relaxed and with the full k-points, this state lies 5.9 meV per magnetic atom below the state that parallel spins led to. The order that is lowest in the list ends 5.9 meV per magnetic atom above this one. Some spins of a parallel start turned over by themselves, so there is no relaxed parallel state to compare with. The list leaves out further states, from +37 up. The atoms that count as magnetic here are 3/5 of the Co.", "This order ends lower than in the list, after a relaxation that strains the crystal by up to 1.9% and shifts atoms by up to 0.24 Å."]}}